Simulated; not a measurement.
{"formula": "NbO(PO4)", "space_group": "Pnma", "property": "electric field gradients and quadrupole couplings", "method": {"name": "r²SCAN", "program": "dft", "known_error": "In our tests on 74 crystals, 83 quadrupole couplings of various elements lay typically 10% from the measured ones, and within 25% four times in five, though small ones can be far off."}, "notes": ["The gradients are for atoms at rest. Vzz is the tensor's principal value of largest size. A coupling is the size of eQVzz/h, for the isotope's tabulated quadrupole moment Q (Stone, IAEA, INDC(NDS)-0833, 2021). A site's number counts its element's sites in the structure's order.", "The remaining notes are on the crystal's structure and ground state.", "A crystal with this formula and space group has been made, but this one began from another, predicted structure, and needn't have the same arrangement of atoms.", "In a wide-gap oxide of Ti, V, Nb, Ta, Mo or W, the gap in r²SCAN is typically 0 to 15% below the measured edge of absorption, by our tests."], "structure": {"cell": {"a": 7.553, "b": 6.466, "c": 7.504}, "sites": [["Nb", "4c", 0.1533, 0.25, 0.2409], ["P", "4c", 0.3774, 0.25, 0.6199], ["O", "4c", 0.0461, 0.25, 0.9938], ["O", "4c", 0.2128, 0.25, 0.4979], ["O", "4c", 0.3795, 0.25, 0.1758], ["O", "8d", 0.1263, 0.5581, 0.2381]], "relaxed_in": "r²SCAN", "starting_structure": "a calculated one from the Materials Project"}, "values": {"sites": {"Nb": {"Vzz_1e21_V_per_m2": -8.75, "asymmetry": 0.13, "Vzz_axis": "along a", "isotope": "93Nb", "quadrupole_coupling_size_MHz": 67.7, "highest_NQR_line_MHz": 11.3}, "P": {"Vzz_1e21_V_per_m2": 1.05, "asymmetry": 0.76}, "O1": {"Vzz_1e21_V_per_m2": 9.49, "asymmetry": 0.07, "isotope": "17O", "quadrupole_coupling_size_MHz": 5.88, "highest_NQR_line_MHz": 1.76}, "O2": {"Vzz_1e21_V_per_m2": 9.28, "asymmetry": 0.15, "isotope": "17O", "quadrupole_coupling_size_MHz": 5.74, "highest_NQR_line_MHz": 1.72}, "O3": {"Vzz_1e21_V_per_m2": -1.69, "asymmetry": 0.62, "isotope": "17O", "quadrupole_coupling_size_MHz": 1.05, "highest_NQR_line_MHz": 0.296}, "O4": {"Vzz_1e21_V_per_m2": 9.72, "asymmetry": 0.23, "isotope": "17O", "quadrupole_coupling_size_MHz": 6.02, "highest_NQR_line_MHz": 1.79}}}, "ground_state": {"method": "r²SCAN", "program": "dft", "energy_above_hull_meV_per_atom": 11, "magnetic_order": "none"}, "notes_on_the_results": {"notes": ["Among the atoms of Nb, Vzz lies along 2 different directions.", "By Löwdin's projections, Nb's d orbitals hold 2.93 electrons, and dxy + dx²−y² − (dxz + dyz)/2 − dz² is −0.20, with z along the axis of Vzz. These counts move charge from anions to cations, so they compare only between sites with like neighbours, and to about 0.03 electron. A positive imbalance makes Vzz more positive, but uneven p orbitals, which aren't counted, often outweigh it.", "The remaining notes are on the crystal's structure and ground state.", "The crystal lies 11 meV per atom above another structure of this formula, a measured one (COD 8103499) in space group P2_1/c."]}, "run_times": {"this_property": ["r²SCAN single point with electric field gradients (28 atoms, 120 k-points): 19 s on 16 vCPUs (Intel Xeon).", "r²SCAN single point (28 atoms, 120 k-points): 18 s on 16 vCPUs (Intel Xeon).", "Together these used 9.9 vCPU-minutes."]}}